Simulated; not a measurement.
{"formula": "U3Au3Sn4", "space_group": "I-43d", "property": "Bader charges", "method": {"name": "r²SCAN, with Bader's analysis of the density", "program": "our DFT code", "known_error": "In our tests on over 100 crystals, our DFT code's and VASP's mean charges of an element differed by 0.01 e in the median, and by about 0.3 e at most, in perchlorates, where our DFT code's match a calculation with all the electrons."}, "notes": ["A Bader charge is not an oxidation state: in a salt it's usually smaller, and in an alloy it also counts how the atoms share the space.", "Our own script averages the atoms' charges, and gives any maximum of the density on a bond between two like atoms of a non-metal or metalloid to those atoms.", "Electrons between the atoms, as in an electride, count as an atom's unless the density has a maximum there.", "The values leave out spin–orbit coupling.", "The remaining notes are on the crystal's structure and ground state.", "A partly filled 5f shell has several states in r²SCAN, and a calculation can end in one that is up to 0.1 eV per atom above the lowest, with another gap and another ranking of the magnetic orders. In our tests, r²SCAN's volumes for metals with moments on uranium ran from 4% too small to 7% too large.", "DFT can miss strong correlation in the 5f bands of uranium, so the real states at the Fermi level may be quite different.", "r²SCAN can give a metal moments that are too large, or that the real one lacks, and can choose the wrong order."], "caution": "The crystal's structure or ground state is in some doubt; see the notes after the results.", "values": {"mean_charges_e": {"U": 1.57, "Au": -1.35, "Sn": -0.16}, "mean_basin_volumes_Å3": {"U": 23.0, "Au": 25.1, "Sn": 26.2}}, "structure": {"cell": {"a": 9.988}, "sites": [["U", "12a", 0.375, 0, 0.25], ["Au", "12b", 0.875, 0, 0.25], ["Sn", "16c", 0.0879, 0.0879, 0.0879]], "relaxed_in": "r²SCAN", "starting_structure": "a calculated one from the Materials Project"}, "ground_state": {"method": "r²SCAN", "program": "our DFT code", "energy_above_hull_meV_per_atom": 0, "magnetic_order": "antiferromagnetic"}, "notes_on_the_results": {"notes": ["The remaining notes are on the crystal's structure and ground state.", "The ground state's moments on uranium are the spins alone, without the orbital moments that spin–orbit coupling brings. The real moments on uranium, and their order, may be quite different, and in many such metals they vanish.", "A distortion to a lower symmetry strains the crystal by up to 0.7% and shifts atoms by up to 0.02 Å, which is averaged out in the structure that is given."]}, "run_times": {"this_property": ["Our DFT code, r²SCAN single point with Bader charges, with its SCF unconverged (20 atoms, 6×6×6 k-mesh, spin-polarised): 41 min on 16 vCPUs (AMD EPYC).", "Our DFT code, r²SCAN single point with Bader charges (20 atoms, 6×6×6 k-mesh, spin-polarised): 71 min on 32 vCPUs (Intel Xeon).", "Together these used 49 vCPU-hours."]}}